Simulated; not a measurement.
{"formula": "ScFeNiAl", "space_group": "F-43m", "property": "orbital make-up of the electronic states", "method": {"name": "r²SCAN, with Löwdin's projections of the states", "program": "our DFT code", "known_error": "In our tests on 61 crystals, our DFT code and VASP agreed within 0.05 eV on a centre and 1 point on a share nine times in ten, but another choice of orbitals often changes a share by 10 to 60% of itself, and typically moves a centre by 0.1 eV, or by 0.3 for an early metal's d and 0.7 for a metal's p."}, "notes": ["Our DFT code projects the states on free atoms' orbitals, made orthogonal by Löwdin's method, and our own script averages over energy, so counts and shares are approximate.", "A shell's centre is the mean energy of the middle 80% of its filled states, over all its element's atoms, and its marks are the means around their 10% and 90% points. Its count includes its share of the bonds, so a formally empty shell has one too.", "Energies are from the Fermi level, and states are counted down to −12 eV, or −17 for Sc 3d and Al 3p. A shell may have gaps between its marks, so its centre is a mean and needn't be a level. Weight in a distant band can pull a mark far out, and the centre too.", "Densities of states are of both spins, and are converged to about 5%, except beside narrow peaks and in dips. Those at the Fermi level are averaged over about 0.1 eV, so beside a steep edge they take in its tail.", "The rest of the states lies in shells that aren't named, such as most elements' outer s, or in no orbital, as between the atoms. Most metals' empty p shells aren't projected on, so their neighbours' counts and shares take in part of that weight.", "The d shell of Sc is wide enough to take in part of the neighbours' states, so its weight in the filled states and at the Fermi level can be too high.", "The remaining notes are on the crystal's structure and ground state.", "r²SCAN puts the magnetic metals Cr, Fe and Co too low in energy beside many of their compounds, so one that has been made can seem unstable, most of all where that element is among its competing phases.", "r²SCAN can give a metal moments that are too large, or that the real one lacks, and can choose the wrong order."], "caution": "The crystal's structure or ground state is in some doubt; see the notes after the results.", "values": {"filled_shells": {"Sc 3d": {"electrons_per_atom": 2.0, "centre_eV": -2.2, "lower_mark_eV": -4.9, "upper_mark_eV": -0.4}, "Fe 3d": {"electrons_per_atom": 6.9, "centre_eV": -2.05, "lower_mark_eV": -3.6, "upper_mark_eV": -0.4}, "Ni 3d": {"electrons_per_atom": 8.9, "centre_eV": -2.08, "lower_mark_eV": -3.1, "upper_mark_eV": -1.2}, "Al 3p": {"electrons_per_atom": 2.7, "centre_eV": -2.89, "lower_mark_eV": -5.2, "upper_mark_eV": -0.7}}, "states_at_the_fermi_level_per_eV_per_atom": 0.54, "mean_states_per_eV_per_atom_in_ranges_from_the_fermi_level": {"−1.5 to 0 eV": 0.91, "−0.3 to 0 eV": 0.67, "0 to 0.3 eV": 0.43, "0 to 1.5 eV": 0.57}, "shares_at_the_fermi_level_percent": {"Fe 3d": 43, "Sc 3d": 18, "Ni 3d": 16, "Al 3p": 13, "the rest": 10}, "states_at_the_fermi_level_per_eV_per_atom_of_its_element": {"Sc 3d": 0.38, "Fe 3d": 0.93, "Ni 3d": 0.34, "Al 3p": 0.28}}, "structure": {"cell": {"a": 6.076}, "sites": [["Sc", "4a", 0, 0, 0], ["Fe", "4c", 0.25, 0.25, 0.25], ["Ni", "4d", 0.75, 0.75, 0.75], ["Al", "4b", 0.5, 0.5, 0.5]], "relaxed_in": "r²SCAN", "starting_structure": "a calculated one from the Open Quantum Materials Database"}, "ground_state": {"method": "r²SCAN", "program": "our DFT code", "energy_above_hull_meV_per_atom": 148, "magnetic_order": "antiferromagnetic"}, "notes_on_the_results": {"notes": ["Within 1.5 eV of the Fermi level the density of states, per eV and atom and averaged over about 0.1 eV, is highest (1.37) at −0.45 eV. It stays above half of that from −0.83 to −0.12 eV. Within 1.5 eV of the Fermi level it is lowest (0.41) at +0.90 eV.", "The remaining notes are on the crystal's structure and ground state.", "In its magnetic order, a distortion strains the crystal by up to 1.7%, which is averaged out in the structure that is given."]}, "run_times": {"this_property": ["Our DFT code, r²SCAN single point with density of states (16 atoms, 7×7×7 k-mesh, 12×12×12 k-mesh for the density of states, spin-polarised): 2.4 min on 16 vCPUs (AMD EPYC)."]}}